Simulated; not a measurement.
{"property": "formation energy and charge levels of a defect in a 2D semiconductor or insulator", "host": "monolayer MoSi₂N₄ (MoSi₂N₄ type (α₁))", "formula": "MoSi2N4", "defect": "F on an inner site of N", "symbol": "F_N(inner)", "series": ["Atoms on an inner site of N, in monolayer MoSi₂N₄, with what is put in changing", "Monolayers with F on the site of an anion, with the host changing"], "method": "Plane-wave PAW DFT in our DFT code, on a free-standing monolayer that repeats only in its plane, with no symmetry and no vibrations. r²SCAN+rVV10 made 89 rough relaxations in a cell of 112 sites at one k-point, from different sites, remade bonds, random moves and net spins, and from the lowest neutral shapes among 120 relaxations in a learned potential. The search had no starts from the learned potential PET-MAD. In 3,051 other cases its starts gave a neutral form over 0.1 eV (4% of a typical gap) below the other first starts' in 1.0%, and such a form of another defect in 2.4%. That test covered only neutral states. r²SCAN+rVV10 relaxed the lowest few at each charge in the main cell of 252 sites at Γ, and HSE06, which has no dispersion here, relaxed the lowest few of those, and each charge's shape at the next. r²SCAN+rVV10 also tried HSE06's lowest. rev-vdW-DF2 relaxed only r²SCAN+rVV10's lowest, or failing that HSE06's. Each of these three functionals has its own lattice, which is held. Forces were brought under 0.025 eV/Å. The charges from −2 to +2 were tried. The screened hybrid is a single point on HSE06's structure. It is r²SCAN with a share of exact exchange that follows the sheet's calculated screening, from 10% at short range to 100% at long range. Spin–orbit coupling is only in the values that name it, which are single points with any moment along the normal. Each listed charge's lowest state in the main cell was tested by our DFT code's search for lower electronic states. A charged cell is corrected to a lone defect by our own form of the dielectric-slab correction (after Komsa and others, Phys. Rev. X 4, 031044), with r²SCAN+rVV10's static polarisabilities and the far atoms' potentials.", "lab_check_and_known_error": "This kind missed its lab check for levels, sites and ionisation energies, and passed it for the type of doping. The levels were measured by tunnelling in Mo and W dichalcogenides on substrates, while these sheets are free, and are themselves uncertain by 0.1 to 0.35 eV. With spin–orbit shifts added, HSE06's one-electron levels missed 21 measured depths by 0.30 eV on average (14% of the gap, against a mark of 10%), mostly by being shallower, and ordered 87% of clearly different pairs rightly. Its charge transition levels missed 12 by 0.29 eV (15%), the screened hybrid's by 0.27 (14%), and both ordered only 55% rightly. HSE06 had the measured type of doping in 24 of 26 cases, and the site, shape or spin in 10 of 14, some of them measured on thicker crystals, and two hosts' ionisation energies missed by 3% on average. Before doubtful measurements were set aside those were 25 of 29, 10 of 15 and, for three hosts, 6%. No formation energy was checked against a measurement. In r²SCAN+rVV10, and mostly in Mo and W dichalcogenides, a cell about twice as large moved formation energies and levels by 0.02 eV on average (under 1% of the mean energy or gap), though a shallow carrier's can move by 0.2. In that functional VASP repeated 49 formation energies to 0.02 eV on average (0.7% of their mean size), and 99 levels to under 0.01 eV (0.3% of the gap). In 59 cases from across this kind, a search with three times the starts found an HSE06 state that was over 0.1 eV lower (4% of a typical gap) at 10 of 195 charges, by up to 0.85 eV, though at none in a Mo or W dichalcogenide.", "definitions": "A defect counts as named while its guests stay near their sites and no other atom leaves its own by most of a bond. Other defects of the same atoms, such as swaps, weren't searched in full. Charge transition levels are thermodynamic, between the lowest shapes and spins found at each charge, and include the weakly screened energy of charging a sheet in vacuum. Of the band gaps, only the screened hybrid's and G₀W₀'s have that energy too, so a level just beyond another method's edge (a negative depth) can be inside a free sheet's gap. The screened hybrid's depths can be a few tenths of an eV too large, as its gap is mostly wider than G₀W₀'s and lacks spin–orbit coupling. A substrate or a dielectric would narrow the gap, and make donors and acceptors shallower. A carrier spreads over the cell if its mean weight on the outer half of the atoms is over 60% of that on all. A charge that is only such a carrier isn't counted, and a method that doesn't hold a charge has no value for its levels. A defect that is positive at mid-gap acts as a donor, and one that is negative as an acceptor, while a neutral one may still be a deep trap. There two charges are given where a level lies within 0.1 eV, and a neutral defect's spread carrier counts as given up. The screening length is 2π times the in-plane polarisability. One-electron levels are Kohn–Sham eigenvalues above that method's valence band, aligned by the far atoms with no charge correction. They're among the ten bands on either side of the last filled one, less those that spread over the cell. Without spin or spin–orbit coupling each holds two electrons. HSE06's solid reservoirs have r²SCAN+rVV10's cells, which are scaled to its own minimum unless they hold layers, chains or molecules. In a limit that is rich in one of the host's elements, the monolayer sets the other's, and no further compound is considered. A method in which the monolayer is unstable against its elements has no such limits. Heights count from the bent sheet, and nearest atoms are in Å from the defect's middle, with z along the normal. Moments are Hirshfeld's. A small v is a vacancy.", "notes": ["In HSE06 and r²SCAN+rVV10 neutral F_N(inner) is metastable, since the same atoms are lower as another defect, which is described at the end. No barrier between them was calculated, and no other neutral value is of that form.", "F_N(inner)(-1) is counted, in r²SCAN+rVV10 and the runs that start from it, with another shape. There: One Si lies 1.48 Å outwards from a site of Si, with 3 N at 1.91 Å. One F lies 0.12 Å outwards and 0.21 Å sideways from a site of N, with 3 Mo at 2.10 (×2) and 2.42 Å. From it, that site's other neighbours are 1 N at 2.60 Å. Those two sites are 1.74 Å apart, one above the other.", "F_N(inner)(-1) has another spin within 0.05 eV in HSE06, so its spin is undecided.", "F_N(inner)(-1) has opposed moments in HSE06, which favours them, so it may be a broken-symmetry stand-in for the true spin state. Its largest moment is 0.7 μB there, and 0.6 in r²SCAN+rVV10.", "In HSE06 the level to the charge -2 lies well inside the conduction band, and isn't listed.", "In HSE06 the charge -1 is stable over less than 0.15 eV, which is within the method's error."], "host_values": {"lattice_constants_Å": {"HSE06": [2.883], "r²SCAN+rVV10": [2.89], "rev-vdW-DF2": [2.903]}, "bonds_in_HSE06_Å": {"Si–N": [1.73, 1.74], "Mo–N": [2.07]}, "band_gap_eV": {"HSE06": 2.28, "screened hybrid": 2.85, "r²SCAN+rVV10": 1.9, "rev-vdW-DF2": 1.77, "r²SCAN+rVV10 with spin–orbit coupling": 1.9, "G₀W₀ from r²SCAN, on HSE06's structure": 2.65}, "valence_band_from_the_vacuum_eV": {"HSE06": -5.79, "screened hybrid": -6.03, "r²SCAN+rVV10": -5.47, "rev-vdW-DF2": -5.58, "r²SCAN+rVV10 with spin–orbit coupling": -5.47}, "static_screening_length_in_r²SCAN+rVV10_Å": 49.4, "formation_energy_eV_per_formula_unit": {"HSE06": -7.01, "r²SCAN+rVV10": -7.9, "rev-vdW-DF2": -7.17}}, "formation_energy_when_neutral_eV": {"caution": "Some of these results are doubtful; see the notes after them.", "from F₂ gas and N₂ gas": {"HSE06": 1.25, "r²SCAN+rVV10": 1.02, "rev-vdW-DF2": 0.87}, "notes_on_the_results": {"caution": ["At the charge 0 the same atoms were 0.5 eV lower as another defect, in HSE06, which isn't counted."]}}, "charge_with_the_Fermi_level_at_mid_gap": {"HSE06": "+1 or 0", "screened hybrid": "+1", "r²SCAN+rVV10": "+1 or 0", "rev-vdW-DF2": "0"}, "charges_stable_within_the_gap": {"HSE06": [1, 0, -1], "screened hybrid": [2, 1, 0, -1]}, "charge_transition_levels": [{"transition": "(+2/+1)", "from_the_vacuum_eV": {"HSE06": -5.8, "screened hybrid": -5.85, "r²SCAN+rVV10": -5.86, "rev-vdW-DF2": -6.01, "r²SCAN+rVV10 with spin–orbit coupling": -5.86}, "above_the_valence_band_eV": {"HSE06": 0.0, "screened hybrid": 0.17, "r²SCAN+rVV10": -0.39, "rev-vdW-DF2": -0.43, "r²SCAN+rVV10 with spin–orbit coupling": -0.39}, "below_the_conduction_band_eV": {"HSE06": 2.28, "screened hybrid": 2.67, "r²SCAN+rVV10": 2.3, "rev-vdW-DF2": 2.2, "r²SCAN+rVV10 with spin–orbit coupling": 2.29}}, {"transition": "(+1/0)", "caution": "Some of these results are doubtful; see the notes after them.", "from_the_vacuum_eV": {"HSE06": -4.57, "screened hybrid": -4.45, "r²SCAN+rVV10": -4.51, "rev-vdW-DF2": -5.02, "r²SCAN+rVV10 with spin–orbit coupling": -4.51}, "above_the_valence_band_eV": {"HSE06": 1.22, "screened hybrid": 1.58, "r²SCAN+rVV10": 0.96, "rev-vdW-DF2": 0.56, "r²SCAN+rVV10 with spin–orbit coupling": 0.96}, "below_the_conduction_band_eV": {"HSE06": 1.06, "screened hybrid": 1.27, "r²SCAN+rVV10": 0.94, "rev-vdW-DF2": 1.2, "r²SCAN+rVV10 with spin–orbit coupling": 0.94}, "notes_on_the_results": {"caution": ["At the charge 0 the same atoms were 0.5 eV lower as another defect, in HSE06, which isn't counted."]}}, {"transition": "(0/-1)", "caution": "Some of these results are doubtful; see the notes after them.", "from_the_vacuum_eV": {"HSE06": -3.62, "screened hybrid": -3.54, "r²SCAN+rVV10": -3.44, "rev-vdW-DF2": -3.62, "r²SCAN+rVV10 with spin–orbit coupling": -3.44}, "above_the_valence_band_eV": {"HSE06": 2.18, "screened hybrid": 2.49, "r²SCAN+rVV10": 2.03, "rev-vdW-DF2": 1.96, "r²SCAN+rVV10 with spin–orbit coupling": 2.03}, "below_the_conduction_band_eV": {"HSE06": 0.11, "screened hybrid": 0.36, "r²SCAN+rVV10": -0.13, "rev-vdW-DF2": -0.19, "r²SCAN+rVV10 with spin–orbit coupling": -0.13}, "notes_on_the_results": {"caution": ["At the charge -1, r²SCAN+rVV10 has another shape or spin than HSE06, and rev-vdW-DF2 starts from that. At the charge 0 the same atoms were 0.5 eV lower as another defect, in HSE06, which isn't counted."]}}], "agreement_of_the_methods": "HSE06, r²SCAN+rVV10 and rev-vdW-DF2 agree on the sign of the formation energy from the elements, and span 0.38 eV, or 30% of the largest. HSE06, screened hybrid, r²SCAN+rVV10 and rev-vdW-DF2 disagree on its charge at mid-gap, though a level lies close to there. From the vacuum, the 4 functionals' (+2/+1) levels span 0.21 eV, or 9% of HSE06's gap. From the vacuum, the 4 functionals' (+1/0) levels span 0.57 eV, or 25% of HSE06's gap. From the vacuum, the 4 functionals' (0/-1) levels span 0.18 eV, or 8% of HSE06's gap.", "states": [{"charge": 2, "method": "HSE06", "net_spin_μB": 0, "structure": "One F lies 0.11 Å outwards from a site of N, with 3 Mo at 2.19 Å. From it, that site's other neighbours are 1 Si at 2.10 Å and 1 N at 2.56 Å.", "Bader_charges_e": ["F -0.80"], "one_electron_levels_in_the_gap_eV": {"HSE06": ["1.98 (×2): empty, 73% on Mo, 23% on N", "2.04: empty, 55% on Mo, 26% on N, 11% on F, 8% on Si"], "r²SCAN+rVV10 with spin–orbit coupling": ["1.37 (×2): empty", "1.42 (×2): empty", "1.49 (×2): empty"]}, "charge_correction_eV": 4.48, "nearest_atoms": ["F 0.00 0.00 1.36", "Si 0.00 0.00 3.46", "Mo 0.00 -1.70 -0.02", "Mo -1.48 0.85 -0.02", "Mo 1.48 0.85 -0.02", "N 0.00 0.00 -1.21", "N 1.45 -0.84 3.50", "N 0.00 1.67 3.50", "N -1.45 -0.84 3.50", "N -1.44 2.48 1.23", "N 1.43 -2.48 1.23", "N 2.87 0.01 1.23", "N 1.44 2.48 1.23", "N -2.87 0.01 1.23", "N -1.43 -2.48 1.23"]}, {"charge": 1, "method": "HSE06", "net_spin_μB": 1, "structure": "One Si lies 1.14 Å outwards from a site of Si, with 3 N at 1.77 Å. One F lies on a site of N, with 3 Mo at 2.13 Å. From it, that site's other neighbours are 1 N at 2.48 Å. Those two sites are 1.74 Å apart, one above the other.", "largest_moments_μB": ["Si 0.66", "N 0.07", "N 0.07", "N 0.07"], "Bader_charges_e": ["Si +2.39", "F -0.73"], "one_electron_levels_in_the_gap_eV": {"HSE06": [], "r²SCAN+rVV10 with spin–orbit coupling": ["1.68 (×4): empty"]}, "charge_correction_eV": 1.12, "nearest_atoms": ["Si 0.00 0.00 4.12", "F 0.00 0.00 1.26", "N 1.44 -0.83 3.52", "N 0.00 1.67 3.52", "N -1.44 -0.83 3.53", "Mo 0.00 -1.69 -0.02", "Mo -1.47 0.85 -0.02", "Mo 1.47 0.85 -0.02", "N 0.00 0.00 -1.22", "N -1.43 2.48 1.23", "N 1.43 2.48 1.23", "N -1.43 -2.48 1.23", "Si -1.43 2.48 2.98", "N 1.43 -2.48 1.23", "N 2.86 0.00 1.23", "Si 2.86 0.00 2.98", "Si 1.43 2.48 2.98", "N -2.86 0.00 1.23", "Si 1.43 -2.48 2.98", "Si -2.86 0.00 2.98", "Si -1.43 -2.48 2.98"], "next_states_found": [{"higher_by_eV": {"HSE06": 0.21}, "net_spin_μB": 1, "structure": "One F lies 0.31 Å outwards and 0.19 Å sideways from a site of N, with 1 Si at 1.77 Å and 2 Mo at 2.24 Å. From it, that site's other neighbours are 1 Mo at 2.55 Å and 1 N at 2.77 Å."}]}, {"charge": 0, "method": "HSE06", "net_spin_μB": 0, "structure": "One Si lies 1.50 Å outwards from a site of Si, with 3 N at 1.92 Å. One F lies on a site of N, with 3 Mo at 2.12 Å. From it, that site's other neighbours are 1 N at 2.48 Å. Those two sites are 1.74 Å apart, one above the other.", "Bader_charges_e": ["Si +1.67", "F -0.71"], "one_electron_levels_in_the_gap_eV": {"HSE06": ["0.68: filled, 66% on Si, 30% on N"], "r²SCAN+rVV10 with spin–orbit coupling": ["0.77 (×2): filled", "1.76 (×2): empty"]}, "nearest_atoms": ["Si 0.00 0.00 4.48", "F 0.00 0.00 1.27", "N 1.45 -0.84 3.54", "N 0.00 1.68 3.54", "N -1.45 -0.84 3.55", "Mo 0.00 -1.69 -0.01", "Mo -1.47 0.85 -0.01", "Mo 1.47 0.85 -0.01", "N 0.00 0.00 -1.21", "Si -1.41 2.46 3.00", "Si 1.43 -2.45 3.00", "Si 2.83 -0.01 3.00", "Si 1.41 2.46 3.00", "Si -2.83 -0.01 3.00", "Si -1.43 -2.45 3.00", "N -1.44 2.48 1.24", "N 1.43 -2.49 1.24", "N 2.87 0.01 1.24", "N 1.44 2.48 1.24", "N -2.87 0.01 1.24", "N -1.43 -2.49 1.24"], "next_states_found": [{"higher_by_eV": {"HSE06": 0.21}, "net_spin_μB": 0, "structure": "One F lies 0.59 Å outwards from a site of N, with 1 Si at 1.63 Å and 3 Mo at 2.49 and 2.53 (×2) Å. From it, that site's other neighbours are 1 N at 3.13 Å."}, {"higher_by_eV": {"HSE06": 0.23}, "net_spin_μB": 2, "structure": "One Si lies 1.12 Å outwards from a site of Si, with 3 N at 1.76 Å. One F lies 0.13 Å outwards and 0.23 Å sideways from a site of N, with 3 Mo at 2.09 (×2) and 2.45 Å. From it, that site's other neighbours are 1 N at 2.59 Å. Those two sites are 1.74 Å apart, one above the other."}]}, {"charge": -1, "method": "HSE06", "net_spin_μB": 1, "structure": "One F lies 0.57 Å outwards from a site of N, with 1 Si at 1.61 Å. From it, that site's other neighbours are 3 Mo at 2.54 (×2) and 2.57 Å and 1 N at 3.09 Å.", "largest_moments_μB": ["Mo 0.70", "Mo 0.70", "Mo -0.54", "Mo -0.07"], "Bader_charges_e": ["F -0.95"], "one_electron_levels_in_the_gap_eV": {"HSE06": ["0.83: up, filled, 62% on Mo, 24% on N, 10% on F", "1.21: up, filled, 70% on Mo, 23% on N", "1.02: down, filled, 64% on Mo, 24% on N, 8% on F"], "r²SCAN+rVV10 with spin–orbit coupling": ["0.80 (×2): filled", "1.40: filled"]}, "charge_correction_eV": 1.08, "nearest_atoms": ["F 0.00 0.00 1.81", "Si 0.00 -0.03 3.42", "Mo 0.00 -1.73 -0.08", "Mo -1.48 0.79 -0.09", "Mo 1.48 0.79 -0.09", "N 0.00 1.67 3.64", "N 1.48 -0.90 3.63", "N -1.48 -0.90 3.63", "N 0.00 -0.04 -1.28", "N 1.43 -2.50 1.24", "N -1.43 -2.50 1.24", "N -1.42 2.42 1.23", "N 1.42 2.42 1.23", "N 2.85 -0.06 1.24", "N -2.85 -0.06 1.24", "Si -1.44 2.45 2.97", "Si 1.44 2.45 2.97", "Si -2.88 -0.05 2.97", "Si 2.88 -0.05 2.97", "Si -1.44 -2.53 2.97", "Si 1.44 -2.53 2.97"], "next_states_found": [{"higher_by_eV": {"HSE06": 0.04}, "net_spin_μB": 3, "structure": "One F lies 0.50 Å outwards from a site of N, with 1 Si at 1.62 Å and 3 Mo at 2.51 Å. From it, that site's other neighbours are 1 N at 2.99 Å."}, {"higher_by_eV": {"HSE06": 0.08}, "net_spin_μB": 1, "structure": "One Si lies 1.49 Å outwards from a site of Si, with 3 N at 1.91 Å. One F lies 0.12 Å outwards and 0.23 Å sideways from a site of N, with 3 Mo at 2.08 (×2) and 2.44 Å. From it, that site's other neighbours are 1 N at 2.58 Å. Those two sites are 1.74 Å apart, one above the other."}]}], "lowest_neutral_shapes_of_the_search": [{"method": "r²SCAN+rVV10, roughly, in the small cell", "above_the_lowest_eV": 0.0, "net_spin_μB": 0, "structure": "One Si lies 1.49 Å outwards from a site of Si, with 3 N at 1.92 Å. One F lies on a site of N, with 3 Mo at 2.13 Å. From it, that site's other neighbours are 1 N at 2.51 Å. Those two sites are 1.74 Å apart, one above the other."}, {"method": "r²SCAN+rVV10, roughly, in the small cell", "above_the_lowest_eV": 0.17, "net_spin_μB": 0, "structure": "One F lies 0.55 Å outwards and 0.16 Å sideways from a site of N, with 1 Si at 1.64 Å and 2 Mo at 2.37 and 2.49 Å. From it, that site's other neighbours are 1 Mo at 2.63 Å and 1 N at 3.12 Å."}, {"method": "r²SCAN+rVV10, roughly, in the small cell", "above_the_lowest_eV": 0.22, "net_spin_μB": 2, "structure": "One Si lies 1.12 Å outwards from a site of Si, with 3 N at 1.77 Å. One F lies 0.13 Å outwards and 0.20 Å sideways from a site of N, with 3 Mo at 2.11 (×2) and 2.43 Å. From it, that site's other neighbours are 1 N at 2.61 Å. Those two sites are 1.74 Å apart, one above the other."}], "the_same_neutral_atoms_as_another_defect": {"lower_by_eV": {"HSE06": 0.5, "r²SCAN+rVV10": 0.2}, "method": "HSE06", "net_spin_μB": 0, "structure": "One Si lies 1.01 Å outwards from a site of Si, with 1 F at 1.59 Å and 3 N at 1.74 Å. From it, that site's other neighbours are 1 N at 2.83 Å. One F lies 2.59 Å outwards and 0.06 Å sideways from a site of Si, with 1 Si at 1.59 Å. A site of N is empty, and around it Mo–N is 2.06 Å, against 2.07 Å in the perfect sheet. Those two sites are 3.37 Å apart."}, "run_times": ["r²SCAN+rVV10 single point in our DFT code (112 atoms): 21 s on 4 vCPUs (AMD EPYC).", "r²SCAN+rVV10 rough relaxations of the search, up to eight in turn, in our DFT code, 20 runs (112 atoms): 76 to 2,623 s each on 4 vCPUs (AMD EPYC 9755).", "relaxations with a learned potential, and not DFT (112 atoms): 12 s on one shared H100.", "r²SCAN+rVV10 single point in our DFT code, 7 runs (252 atoms): 46 to 241 s each on 16 vCPUs (AMD EPYC, AMD EPYC 9755).", "r²SCAN+rVV10 relaxation in our DFT code, 16 runs (252 atoms): 160 to 835 s each on 16 vCPUs (AMD EPYC 9755, Intel Xeon 6975P-C, Intel Xeon Platinum 8488C).", "HSE06 single point in our DFT code (252 atoms): 15 s on one H200.", "HSE06 relaxation in our DFT code, 21 runs (252 atoms): 15 to 52 s each on one H100.", "r²SCAN+rVV10 search for a lower electronic state in our DFT code, 8 runs (252 atoms): 532 to 2,410 s each on 16 vCPUs (AMD EPYC 9755, Intel Xeon 6975P-C).", "HSE06 search for a lower electronic state in our DFT code, 7 runs (252 atoms): 48 to 74 s each on one H100.", "screened hybrid single point in our DFT code (252 atoms): 31 s on one H200.", "screened hybrid single point with a search for a lower electronic state in our DFT code, 5 runs (252 atoms): 51 to 174 s each on one H100.", "rev-vdW-DF2 single point in our DFT code (252 atoms): 52 s on 16 vCPUs (AMD EPYC).", "rev-vdW-DF2 relaxation with a search for a lower electronic state in our DFT code, 5 runs (252 atoms): 181 to 616 s each on 16 vCPUs (AMD EPYC 9755, Intel Xeon 6975P-C).", "r²SCAN+rVV10 spin–orbit single point in our DFT code (252 atoms): 25 s on one H200.", "r²SCAN+rVV10 spin–orbit single point with a search for a lower electronic state in our DFT code, 5 runs (252 atoms): 26 to 61 s each on one H100."]}